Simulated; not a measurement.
{"formula": "CuGePS", "space_group": "R3m", "property": "point defect", "of": {"defect": "F on S's site"}, "method": {"name": "HSE06 supercell at one k-point, with the atoms held where r²SCAN left them after a search in PBEsol, and corrected for its size", "program": "VASP 6.6.1, with our DFT code for the band gap and the permittivities, our DFT code for the step to the valence-band top, and pydefect 0.10.1 for the correction", "known_error": "Twenty donors' levels were 0.13 eV from measured ones on average, but the eight deeper than 0.1 eV were 0.3 off and the worst 1.2; those tests had no host whose gap r²SCAN closes. Any check of this hybrid's levels against measurement, here or in the notes, used r²SCAN's step from the supercell's highest filled level to the valence-band top. None was repeated with the hybrid's own step, which is used here. That step is calculated in our DFT code, and is taken to be the same in VASP."}, "notes": ["Only the nearest neighbours are listed, so longer bonds may be left out.", "The remaining notes are on the crystal's structure and ground state.", "r²SCAN puts Cu's and Ag's filled d levels too high, so such a compound's gap is typically 0.6 to 1.1 eV too narrow, and can close."], "caution": "Some of these results are doubtful; see the notes after them.", "values": {"host_band_gap_eV": 0.64, "stable_charges": [1, -1], "transition_levels": [{"charges": "+1/-1", "above_valence_band_eV": 0.46, "below_conduction_band_eV": 0.19}]}, "structure": {"cell": {"a": 3.747, "c": 18.463}, "sites": [["Cu", "3a", 0, 0, 0], ["Ge", "3a", 0, 0, 0.4928], ["P", "3a", 0, 0, 0.8798], ["S", "3a", 0, 0, 0.3731]], "relaxed_in": "r²SCAN", "starting_structure": "a calculated one, made by putting other elements into a structure from the Materials Project or the Crystallography Open Database and relaxing it with the learned potential PET-OMat"}, "ground_state": {"method": "r²SCAN", "program": "our DFT code", "energy_above_hull_meV_per_atom": 0, "magnetic_order": "none"}, "notes_on_the_results": {"notes": ["Charges from +1 to −1 were calculated, in a supercell of 48 atoms whose images lie 9.9 Å apart. There, at one mean-value k-point, away from Γ, VASP relaxed nine defect structures with PBEsol, and then, with r²SCAN, the best at each charge that the defect held. A relaxation stops, often at its first step in the second functional, once it is predicted to gain under 4 meV more in the first or 8 meV in the second, and that gain is counted. One that runs out of steps may have up to 50 meV left. The size correction (after Kumagai and Oba) uses a static permittivity of 11.7 to 13.2 by axis, from our DFT code's perturbation theory with r²SCAN. That functional gives this crystal next to no gap, so the permittivity is a rough one, from a coarse k-mesh that avoids the points of high symmetry.", "VASP then ran HSE06 on two of the defect's structures and on the perfect cell, with the atoms held. Those are the states that were stable in r²SCAN or might become so, and the hybrid hasn't tested any other charge. The valence-band top is the perfect cell's highest level, moved by HSE06's own step from its k-point to the true top, and the gap of 0.6 eV is HSE06's by our DFT code. The step from the perfect cell's highest filled level to the valence-band top is 0.30 eV, by two HSE06 runs in our DFT code on r²SCAN's structures: the perfect supercell at its one k-point, and the crystal's own cell on a k-mesh. Having only one k-point shifts that level, usually downwards through the exact exchange, and counting the step from it cancels that error.", "As the Fermi level rises through the gap, the defect's charge goes from +1 to −1. (+1/−1) lies 0.46 eV above the valence-band top and 0.19 eV below the conduction-band bottom. It takes more than one electron at once (negative U), and there the charge 0 lies 0.16 eV higher by a hydrogen-like estimate.", "Counting from the valence-band top, the study from r²SCAN's energies, in the same gap, has (+1/−1) at 0.45 eV.", "At a charge of +1, it has 1 Ge at 1.80 Å, where S had 1 Ge at 2.21 Å and 3 Cu at 2.28 Å (of which 3 Cu are now 2.85 to 2.91 Å away), and lies 0.5 Å off the site. At a charge of −1, it has 3 Cu at 2.15 Å, where S had 1 Ge at 2.21 Å and 3 Cu at 2.28 Å (of which 1 Ge is now 2.66 Å away), and lies 0.9 Å off the site."]}, "run_times": {"this_property": ["Our DFT code, r²SCAN single point, 2 runs (4 atoms): 5 s (108 k-points) and 19 s (2,916 k-points) on 4 vCPUs (AMD EPYC).", "Our DFT code, HSE06 single point with band energies, 2 runs (4 atoms, 196 k-points): 21 s (bands at 1 k-point) and 25 s (bands at 3 k-points) on 16 vCPUs (AMD EPYC).", "Our DFT code, HSE06 single point (4 atoms, 196 k-points): 13 s on 16 vCPUs (AMD EPYC).", "Our DFT code, r²SCAN single point with band energies (4 atoms, 256 k-points, bands at 4 k-points): 6 s on 4 vCPUs (AMD EPYC).", "Our DFT code, r²SCAN DFPT permittivity and Born charges with their ground state (4 atoms, 108 k-points): 81 s on 4 vCPUs (AMD EPYC).", "Our DFT code, r²SCAN DFPT Γ-point phonons with their ground state (4 atoms, 108 k-points): 3.5 min on 4 vCPUs (AMD EPYC).", "pydefect, finite-size charge corrections, 10 runs: 2 to 3 s each on 4 vCPUs, summing to 25 s.", "Our DFT code, HSE06 single point of the perfect supercell for the step to the valence-band top (48 atoms, 1 k-point): 24 s on 16 vCPUs (Intel Xeon).", "Our DFT code, HSE06 single point with band edges for the step to the valence-band top (4 atoms, 256 k-points): 21 s on 16 vCPUs (Intel Xeon).", "Its runs, timed or not, include those on the perfect crystal, and the semilocal search for the defect's structures."]}}